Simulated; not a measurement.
{"formula": "K3Mo10O30", "space_group": "C2/m", "property": "relaxed structure and ground state", "method": {"name": "r²SCAN+D4", "program": "dft", "in_general": "The crystal is relaxed with density functional theory in a plane-wave PAW code, using r²SCAN+D4, with spin. That is r²SCAN, a meta-GGA functional, with the D4 correction for dispersion forces. DFT starts from a learned potential's guess (PET-MAD or PET-OMat) where that lies near the starting structure, and from the starting structure too where the guess goes far. A few collinear magnetic orders are tried wherever a moment survives, and the relaxation keeps the starting symmetry unless such an order lowers it. All this is at 0 K, for perfectly ordered crystals, without zero-point energy, spin–orbit coupling or a Hubbard U. D4 adds an attraction between pairs of atoms, whose strength goes by their elements, their numbers of neighbours and their estimated charges, and a term for triples. For many elements the pairs' strength can change abruptly with the number of neighbours, which put steps of up to 40 meV per atom in the energies of their measured crystals as we scaled the cells. Such steps turned up with Be, Na, Mg, K, Ca, Cr, Mn, Fe, Co, Ni, Rb, Sr, Tc, Ru, Pd, In, Sn, Cs, Ba, Eu, Re, Os, Tl and Pb, though seldom with some of them. Smaller ones, of up to about 7 meV per atom, also turned up with some of the other elements, most often Mo and W."}, "notes": ["The dispersion term of r²SCAN+D4 can change abruptly with an atom's number of neighbours. As we scaled measured crystals' cells, this put steps of up to 12 meV per atom in the energies of some with K. We didn't check this crystal or its elements' references for such a step. One could make its cell and energy wrong."], "structure": {"cell": {"a": 18.263, "b": 7.521, "c": 9.91, "beta": 118.12}, "sites": [["K", "2a", 0, 0, 0], ["K", "4i", 0.3145, 0, 0.7805], ["Mo", "4i", 0.2732, 0, 0.3267], ["Mo", "8j", 0.0799, 0.2449, 0.4553], ["Mo", "8j", 0.1376, 0.2507, 0.8472], ["O", "4e", 0.25, 0.25, 0], ["O", "4i", 0.0805, 0, 0.4882], ["O", "4i", 0.1414, 0, 0.8309], ["O", "4i", 0.1805, 0, 0.1641], ["O", "4i", 0.2496, 0, 0.4742], ["O", "4i", 0.3447, 0, 0.1882], ["O", "4i", 0.4127, 0, 0.5096], ["O", "8j", 0.0375, 0.2531, 0.6472], ["O", "8j", 0.0881, 0.2811, 0.9522], ["O", "8j", 0.101, 0.2459, 0.3068], ["O", "8j", 0.1856, 0.2582, 0.6592]], "relaxed_in": "r²SCAN+D4", "starting_structure": "a measured one from the Crystallography Open Database", "before_relaxation": {"space_group": "C2/m", "cell": {"a": 18.255, "b": 7.564, "c": 9.894, "beta": 117.6}, "sites": [["K", "2a", 0, 0, 0], ["K", "4i", 0.3118, 0, 0.7803], ["Mo", "4i", 0.2741, 0, 0.3264], ["Mo", "8j", 0.0795, 0.2446, 0.4572], ["Mo", "8j", 0.1385, 0.2501, 0.8463], ["O", "4e", 0.25, 0.25, 0], ["O", "4i", 0.0801, 0, 0.4891], ["O", "4i", 0.1412, 0, 0.8305], ["O", "4i", 0.1809, 0, 0.1633], ["O", "4i", 0.2502, 0, 0.474], ["O", "4i", 0.3437, 0, 0.187], ["O", "4i", 0.4109, 0, 0.5067], ["O", "8j", 0.0379, 0.254, 0.6459], ["O", "8j", 0.0884, 0.2821, 0.9508], ["O", "8j", 0.1014, 0.2444, 0.3085], ["O", "8j", 0.1853, 0.2578, 0.661]]}}, "values": {"volume_Å3_per_atom": 13.96, "density_g_per_cm3": 4.31, "formation_energy_eV_per_atom": -2.183, "band_gap_eV": 0.0, "magnetic_order": "none"}, "measured": ["Measured at an unlisted temperature: a = 18.255 Å, b = 7.564 Å, c = 9.894 Å and β = 117.60° (Zeitschrift für Kristallographie 149, 127, 1979; COD 8103530). The relaxed volume is 0.8% smaller. In the measured cell, the relaxed fractional coordinates put every atom within 0.05 Å of its measured place."], "notes_on_the_results": {"notes": ["Relaxed K₃Mo₁₀O₃₀: space group C2/m, 43 atoms in the primitive cell, 13.96 Å³ per atom, 4.31 g/cm³", "Neighbours: K1 has 10 O (4 at 2.83, 2 at 2.91 and 4 at 3.28 Å) [2 more O at 3.68 Å]. K2 has 10 O (7 at 2.69 to 2.91 and 3 at 3.43 to 3.47 Å) [5 more O at 3.80 to 3.87 Å]. Mo1 has 6 O (2 at 1.70 to 1.71, 2 at 1.95 and 2 at 2.30 to 2.33 Å, the nearest two 106° apart) [MoO₆ octahedron, uneven bonds, angles 73 to 106°]. Mo2 has 6 O (5 at 1.69 to 2.04 and 1 at 2.37 Å) [MoO₆ octahedron, uneven bonds, angles 73 to 111°]. Mo3 has 6 O (1 at 1.69, 4 at 1.89 to 1.96 and 1 at 2.40 Å) [MoO₆ octahedron, uneven bonds, angles 72 to 104°]. O1 and O2 have 2 Mo at 1.87 to 1.89 Å (160 to 180° apart). O3 has 2 Mo at 1.90 Å (168° apart) and 1 K at 3.43 Å. O4 and O5 have 1 Mo at 1.70 to 1.71 Å and 1 K at 2.69 to 2.91 Å. O6, O7 and O8 have 3 Mo (2 at 1.89 to 1.96 and 1 at 2.30 to 2.37 Å, the nearest two 145 to 162° apart). O9 has 1 Mo at 1.69 Å and 2 K at 2.83 and 2.91 Å. O10 has 1 Mo at 1.69 Å and 2 K at 2.84 and 3.28 Å. O11 has 3 Mo (1 at 1.95, 1 at 2.04 and 1 at 2.40 Å, the nearest two 106° apart) and 1 K at 2.84 Å. The shortest Mo–Mo distance is 3.18 Å and K–Mo 3.85 Å.", "Formation energy: −2.183 eV per atom, from bcc K (space group Im-3m), bcc Mo (space group Im-3m) and O₂ molecules.", "Magnetism: no moments. No lower state came from starting with parallel or opposed spins.", "Band gap (r²SCAN+D4): none, so it is a metal. Its Fermi level lies about 1.2 eV above a gap of about 1.0 eV, with 3 electrons between them for every 43 atoms. The density of states at the Fermi level, averaged over about 0.1 eV, is 0.09 per eV per atom."]}, "run_times": {"this_calculation": ["The learned potential PET-MAD, first guess at the structure, which DFT may not use (43 atoms): 21 s on 4 vCPUs (AMD EPYC).", "r²SCAN+D4 single point, 21 runs: from 8 s (43 atoms, 50 k-points, light settings) to 90 s (43 atoms, 36 k-points, spin-polarised, light settings) on 16 vCPUs, summing to 15 min.", "r²SCAN+D4 relaxation (43 atoms, 72 k-points, 6 steps): 58 s on 16 vCPUs (Intel Xeon).", "r²SCAN+D4 single point with band energies (43 atoms, 100 k-points, bands at 112 k-points): 2.3 min on 16 vCPUs (Intel Xeon).", "Together these used 4.8 vCPU-hours."]}}